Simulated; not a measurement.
{"formula": "Sc3Cu4Ga2", "space_group": "C2/m", "property": "electric field gradients and quadrupole couplings", "method": {"name": "r²SCAN", "program": "dft", "known_error": "In our tests on 74 crystals, 83 quadrupole couplings of various elements lay typically 10% from the measured ones, and within 25% four times in five, though small ones can be far off."}, "notes": ["The gradients are for atoms at rest. Vzz is the tensor's principal value of largest size. A coupling is the size of eQVzz/h, for the isotope's tabulated quadrupole moment Q (Stone, IAEA, INDC(NDS)-0833, 2021). A site's number counts its element's sites in the structure's order."], "caution": "Some of these results are doubtful; see the notes after them.", "values": {"sites": {"Sc1": {"Vzz_1e21_V_per_m2": -2.02, "asymmetry": 0.55, "isotope": "45Sc", "quadrupole_coupling_size_MHz": 10.7, "highest_NQR_line_MHz": 2.23}, "Sc2": {"Vzz_1e21_V_per_m2": 1.19, "asymmetry": 0.9, "isotope": "45Sc", "quadrupole_coupling_size_MHz": 6.32, "highest_NQR_line_MHz": 1.24}, "Cu1": {"Vzz_1e21_V_per_m2": 5.33, "asymmetry": 0.18, "Vzz_axis": "at 89° to its shortest bond (to Ga)", "isotope": "63Cu", "quadrupole_coupling_size_MHz": 28.4, "highest_NQR_line_MHz": 14.3}, "Cu2": {"Vzz_1e21_V_per_m2": 7.79, "asymmetry": 0.08, "Vzz_axis": "at 86° to its shortest bond (to Ga)", "isotope": "63Cu", "quadrupole_coupling_size_MHz": 41.4, "highest_NQR_line_MHz": 20.7}, "Ga": {"Vzz_1e21_V_per_m2": 10.8, "asymmetry": 0.2, "isotope": "69Ga", "quadrupole_coupling_size_MHz": 44.8, "highest_NQR_line_MHz": 22.6}}}, "structure": {"cell": {"a": 9.718, "b": 4.2, "c": 7.915, "beta": 116.52}, "sites": [["Sc", "2a", 0, 0, 0], ["Sc", "4i", 0.3464, 0, 0.3167], ["Cu", "4i", 0.0742, 0, 0.4072], ["Cu", "4i", 0.2732, 0, 0.9382], ["Ga", "4i", 0.3635, 0, 0.6975]], "relaxed_in": "r²SCAN", "starting_structure": "a calculated one from the Alexandria database"}, "ground_state": {"method": "r²SCAN", "program": "dft", "energy_above_hull_meV_per_atom": 32, "magnetic_order": "none"}, "notes_on_the_results": {"notes": ["By Löwdin's projections, Cu1's d orbitals hold 9.68 electrons, and dxy + dx²−y² − (dxz + dyz)/2 − dz² is −0.02, with z along the axis of Vzz; Cu2's d orbitals hold 9.69 electrons, and dxy + dx²−y² − (dxz + dyz)/2 − dz² is −0.03, with z along the axis of Vzz. These counts move charge from anions to cations, so they compare only between sites with like neighbours, and to about 0.03 electron. A positive imbalance makes Vzz more positive, but uneven p orbitals, which aren't counted, often outweigh it.", "At Sc1, Sc2 and Ga, a coarser mesh of k-points may change the gradient by up to a quarter, or by 0.04 × 10²¹ V/m² where it is small.", "Where the asymmetry is near 1, Vzz's sign and axis say little."]}, "run_times": {"this_property": ["r²SCAN single point with electric field gradients, 2 runs (9 atoms): 28 s (1,536 k-points) and 48 s (3,267 k-points) on 16 vCPUs (AMD EPYC).", "r²SCAN single point (9 atoms, 720 k-points): 26 s on 16 vCPUs (AMD EPYC).", "Together these used 27 vCPU-minutes."]}}